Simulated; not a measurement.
{"formula": "Sr2Sb2S5", "space_group": "Ima2", "property": "spin–orbit splittings at the band edges", "method": {"name": "r²SCAN with spin–orbit coupling", "program": "dft", "known_error": "In our tests on 11 semiconductors with no atom heavier than tellurium, r²SCAN's split-off energies were typically 5% under the measured ones (in Carrier and Wei, arXiv:cond-mat/0403409), while its gaps are usually too narrow, and its spin splittings have had only one test against measurement (Sakano et al., arXiv:1205.3005)."}, "notes": ["The bands, and so the gap, were made self-consistent with spin–orbit coupling, with no atom moved.", "Coordinates of k are in the reciprocal axes of the conventional cell.", "The remaining notes are on the crystal's structure and ground state.", "Without spin–orbit coupling, a narrow gap in r²SCAN+rVV10 of a compound of Sb, Te, Hg or Tl can be too wide as well as too narrow."], "values": {"r²SCAN_gap_without_the_coupling_eV": 0.88, "r²SCAN_gap_with_the_coupling_eV": 0.82, "valence_top_at": "near k = (0, 0.02, 0)", "conduction_bottom_at": "near k = (0.99, 0.03, 0)", "valence_spin_splitting_meV": 39, "valence_spin_splitting_coefficient_α_eV_Å": 1.1, "conduction_spin_splitting_meV": 81, "conduction_spin_splitting_coefficient_α_eV_Å": 1.6}, "structure": {"cell": {"a": 17.607, "b": 7.479, "c": 7.547}, "sites": [["Sr", "8c", 0.1124, 0.0017, 0], ["Sb", "4a", 0, 0, 0.4792], ["Sb", "4b", 0.25, 0.4989, 0.0554], ["S", "4b", 0.25, 0.7038, 0.4336], ["S", "8c", 0.0305, 0.7245, 0.208], ["S", "8c", 0.1462, 0.1292, 0.3766]], "relaxed_in": "r²SCAN+rVV10", "starting_structure": "a calculated one from the Alexandria database"}, "ground_state": {"method": "r²SCAN+rVV10", "program": "dft", "energy_above_hull_meV_per_atom": 115, "magnetic_order": "none"}, "notes_on_the_results": {"notes": ["Without the coupling, neither edge is a threefold level that lies clear of the other bands, so no split-off energy is given.", "Spins at the valence edge: the band's two branches lie 39 meV apart. The edge lies 0.017 Å⁻¹ from Γ, where time reversal makes them meet, and 9.9 meV higher than the band there. Near Γ they part by 2αk, with a linear coefficient α of 1.15 eV Å along [0 1 0], 0.52 along [1 0 0], and next to nothing at right angles to both. The spins circle round the point at right angles to k, in Rashba's pattern. Their component along any one axis makes up at most 83% of their squared length, with each direction of k weighted by its splitting squared. Rashba's pattern makes up 88% of the spins' squared length, with the same weights.", "Spins at the conduction edge: the band's two branches lie 81 meV apart. The edge lies 0.026 Å⁻¹ from the zone-boundary point k = (1, 0, 0), where time reversal makes them meet, and 20 meV lower than the band there. Near that point they part by 2αk, with a linear coefficient α of 1.58 eV Å along [0 1 0] and next to nothing across it. The spins keep mostly to one axis, along [1 0 0]. Their component along it makes up 100% of their squared length, with each direction of k weighted by its splitting squared. Rashba's pattern makes up 53% of the spins' squared length, with the same weights.", "The remaining notes are on the crystal's structure and ground state.", "Another structure of this formula, one built by analogy with a form of Ca₂Sb₂S₅, in space group P2_1/c, lies 113 meV per atom below the crystal."]}, "run_times": {"this_property": ["r²SCAN single point, 2 runs (18 atoms): 24 s (3×3×3 k-mesh) and 28 s (75 k-points) on 4 vCPUs (Intel Xeon).", "r²SCAN single point with band energies, 2 runs (18 atoms, 48 k-points): 9 s (bands at 16 k-points) and 16 s (bands at 77 k-points) on 16 vCPUs (AMD EPYC).", "r²SCAN+SOC single point with band energies (18 atoms, 32 k-points, with a search for the band edges over many further k-points): 87 s on 16 vCPUs (AMD EPYC).", "Together these used 33 vCPU-minutes."]}}